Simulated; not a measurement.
{"material": "amorphous Zr₀.₉Ti₀.₁O₂ on Si", "family": "amorphous insulators on silicon, germanium and other cubic channels", "design": {"channel": "Si", "host": "Zr", "guest": "Ti", "share": 0.1, "nitrogen": 0}, "what": "one periodic stack of amorphous Zr₀.₉Ti₀.₁O₂ and Si(001), with two interfaces", "formula": "Ti4Zr33O90Si88", "method": "A stack is periodic, with two abrupt interfaces on Si(001), and has no native oxide, interlayer, hydrogen or fixed charge. The insulator has just enough extra anions to take the electrons of the faces' cut bonds. The insulator was melted and quenched between the faces by the learned potential PET-MAD, with every mass set to 25 u, under restraints that keep the channel whole, its back bonds free of anions, the anions apart and the film unpolarised. Then r²SCAN relaxed it for up to about eight steps at one k-point, with the channel's inner planes held, and lined up the two sides by the potentials at their atoms. The insulator's edges are medians over 6 cells of the glass alone, which PET-MAD quenched and r²SCAN relaxed. They are from PBE0 with 1/ε∞ of exact exchange, in one snapshot of PET-MAD's zero-point and 300 K vibrations. The channel's edges are HSE06's at r²SCAN's lattice, with the valence edge raised as spin–orbit coupling raises r²SCAN's. The code is our DFT code, but for the channel's lattice and spin–orbit shift and the glass's ε∞, which are VASP's.", "check_against_measurements": {"summary": "This method failed its check, against internal photoemission from one group on 12 channels and photoemission from seven groups on silicon. Between channels, a change in the insulator's conduction edge over the channel's valence edge was 0.68 eV off (root mean square), where 0.5 was allowed and predicting no change gives 0.70. A change of insulator was 0.69 eV off for electrons, against 0.64, and 0.87 for holes, against 0.92. Without silica, both were about twice as far off as predicting no change. Against internal photoemission, the conduction edges of insulators other than silica lay 0.5 eV too low on silicon, on average, and 0.5 eV too high on germanium. Barriers for holes were 0.7 eV too high on average, and Al₂O₃'s and HfO₂'s on silicon 0.9 to 2.3 eV too high. Nine of the alloy channels weren't compared, SiGe among them. The channel's gap, which the barrier for electrons subtracts, is unchecked, as are the density, the permittivity and the bonds.", "properties": {}}, "caveats": ["The potential feels no long-range field, and it sets where the ions near the interface end up, and so the interface's dipole. Melting eight pairs again in r²SCAN moved their mean barriers by up to 0.7 eV, and the standard errors leave that out.", "A stack has a gap if r²SCAN gives it over 0.3 eV at its one k-point. The others are averaged in, and the mean is unsound if they are the majority.", "By our own rule, a cell is partly crystallised if its cations' strongest Bragg peak is over half a perfect crystal's. Glassy ones have 0.15 to 0.4 of it, and some lie between.", "The hybrid's gaps of these glasses can miss those of real films by about 2 eV either way. Silica's is 9.9 eV against a measured 8.9 (Afanas'ev and Stesmans, 2000)."], "why_null": "On silicon, melts by this potential put the conduction edges of Al₂O₃, AlN and ZrO₂ 0.9 to 1.7 eV below those from internal photoemission, so such melts' barriers are left null where the cations are mostly Al or mostly Zr.", "against_photoemission": "This very pair wasn't compared. In the check's ZrO₂ on Si, the insulator's conduction edge over the channel's valence edge is 0.57 eV below the median of 3 series of measurements (whose values span 1.0 eV), and the barrier for holes is 0.30 eV above the median of 3 series of measurements (whose values span 0.6 eV). This design may miss by another amount.", "this_stack": {"electron_barrier_ev": null, "hole_barrier_ev": null, "r2scan_gap_at_one_k_point_ev": 0.79}, "mean_of_all_stacks": {"electron_barrier_ev": null, "hole_barrier_ev": null, "percent_with_a_gap": 100.0}, "partly_crystallised": false, "strongest_bragg_peak_of_the_cations": 0.254, "mean_atom_of_the_channel_faces": {"bonds_to_insulator_anions": 2.0, "bonds_to_insulator_cations": 0.0, "bonds_along_the_face": 0.0, "share_with_under_four_bonds": 0.0}, "largest_force_left_ev_angstrom": 0.038, "quench_ps": 14.1, "structure_from_learned_potential": {"lattice_angstrom": [[10.88, 0.0, 0.0], [0.0, 10.88, 0.0], [0.0, 0.0, 29.486]], "sites_fractional": [["Si", 0.0107, 0.03, 0.4612], ["Si", 0.2223, 0.231, 0.4687], ["Si", 0.9773, 0.4806, 0.4641], ["Si", 0.2582, 0.7787, 0.4597], ["Si", 0.4717, 0.9802, 0.4691], ["Si", 0.7743, 0.2746, 0.4542], ["Si", 0.5144, 0.5183, 0.4615], ["Si", 0.7267, 0.7188, 0.4655], ["Si", 0.1248, 0.3757, 0.4189], ["Si", 0.3726, 0.1279, 0.4213], ["Si", 0.118, 0.8845, 0.415], ["Si", 0.37, 0.6285, 0.4172], ["Si", 0.6228, 0.3808, 0.4141], ["Si", 0.8814, 0.1335, 0.4099], ["Si", 0.6253, 0.8777, 0.4226], ["Si", 0.8721, 0.623, 0.417], ["Si", 0.0079, 0.2565, 0.3672], ["Si", 0.251, 0.005, 0.3703], ["Si", 0.9974, 0.7505, 0.3706], ["Si", 0.2497, 0.4996, 0.371], ["Si", 0.4971, 0.2488, 0.3713], ["Si", 0.7486, 0.9983, 0.3712], ["Si", 0.5017, 0.7534, 0.3716], ["Si", 0.7506, 0.5015, 0.3683], ["Si", 0.125, 0.125, 0.3228], ["Si", 0.375, 0.375, 0.3228], ["Si", 0.125, 0.625, 0.3228], ["Si", 0.375, 0.875, 0.3228], ["Si", 0.625, 0.125, 0.3228], ["Si", 0.875, 0.375, 0.3228], ["Si", 0.625, 0.625, 0.3228], ["Si", 0.875, 0.875, 0.3228], ["Si", 0.0, 0.0, 0.2767], ["Si", 0.25, 0.25, 0.2767], ["Si", 0.0, 0.5, 0.2767], ["Si", 0.25, 0.75, 0.2767], ["Si", 0.5, 0.0, 0.2767], ["Si", 0.75, 0.25, 0.2767], ["Si", 0.5, 0.5, 0.2767], ["Si", 0.75, 0.75, 0.2767], ["Si", 0.125, 0.375, 0.2306], ["Si", 0.375, 0.125, 0.2306], ["Si", 0.125, 0.875, 0.2306], ["Si", 0.375, 0.625, 0.2306], ["Si", 0.625, 0.375, 0.2306], ["Si", 0.875, 0.125, 0.2306], ["Si", 0.625, 0.875, 0.2306], ["Si", 0.875, 0.625, 0.2306], ["Si", 0.0, 0.25, 0.1845], ["Si", 0.25, 0.0, 0.1845], ["Si", 0.0, 0.75, 0.1845], ["Si", 0.25, 0.5, 0.1845], ["Si", 0.5, 0.25, 0.1845], ["Si", 0.75, 0.0, 0.1845], ["Si", 0.5, 0.75, 0.1845], ["Si", 0.75, 0.5, 0.1845], ["Si", 0.125, 0.125, 0.1384], ["Si", 0.375, 0.375, 0.1384], ["Si", 0.125, 0.625, 0.1384], ["Si", 0.375, 0.875, 0.1384], ["Si", 0.625, 0.125, 0.1384], ["Si", 0.875, 0.375, 0.1384], ["Si", 0.625, 0.625, 0.1384], ["Si", 0.875, 0.875, 0.1384], ["Si", 0.0005, 0.998, 0.0959], ["Si", 0.2532, 0.2438, 0.0871], ["Si", 0.0058, 0.4953, 0.0916], ["Si", 0.2513, 0.7467, 0.0915], ["Si", 0.5014, 0.0018, 0.0902], ["Si", 0.7495, 0.2502, 0.091], ["Si", 0.5029, 0.5005, 0.0911], ["Si", 0.7466, 0.7539, 0.0937], ["Si", 0.1309, 0.3789, 0.0408], ["Si", 0.3827, 0.1124, 0.0368], ["Si", 0.1135, 0.8701, 0.0496], ["Si", 0.3846, 0.6313, 0.0436], ["Si", 0.6328, 0.3811, 0.0431], ["Si", 0.8803, 0.118, 0.0502], ["Si", 0.6306, 0.8803, 0.0446], ["Si", 0.8684, 0.6205, 0.0521], ["Si", 0.9942, 0.2435, 0.0028], ["Si", 0.2591, 0.9453, 0.9999], ["Si", 0.9711, 0.7535, 0.0057], ["Si", 0.2888, 0.4855, 0.9964], ["Si", 0.4982, 0.2756, 0.9944], ["Si", 0.7857, 0.9764, 0.9996], ["Si", 0.5275, 0.7422, 0.9967], ["Si", 0.7374, 0.5363, 0.9975], ["O", 0.8715, 0.3761, 0.4763], ["O", 0.9502, 0.2294, 0.5582], ["O", 0.6039, 0.0799, 0.7452], ["O", 0.5078, 0.6344, 0.6917], ["O", 0.1177, 0.6399, 0.8814], ["Zr", 0.846, 0.3493, 0.5961], ["O", 0.458, 0.6601, 0.7783], ["O", 0.8549, 0.8112, 0.6198], ["O", 0.1923, 0.2671, 0.6258], ["O", 0.6743, 0.5735, 0.8276], ["O", 0.4975, 0.8164, 0.95], ["Ti", 0.0968, 0.0648, 0.9181], ["O", 0.1879, 0.7474, 0.5066], ["O", 0.6159, 0.8788, 0.696], ["Zr", 0.9525, 0.7228, 0.6707], ["O", 0.0422, 0.5778, 0.7018], ["Zr", 0.1522, 0.6238, 0.5532], ["Zr", 0.5494, 0.2613, 0.7587], ["Zr", 0.3715, 0.3989, 0.561], ["O", 0.6576, 0.8874, 0.8763], ["Zr", 0.5706, 0.2712, 0.6307], ["O", 0.7219, 0.1852, 0.494], ["O", 0.8635, 0.9061, 0.8134], ["O", 0.023, 0.6838, 0.9601], ["O", 0.4366, 0.1935, 0.8122], ["O", 0.3049, 0.8162, 0.8799], ["O", 0.1257, 0.1771, 0.7917], ["O", 0.8153, 0.6035, 0.6633], ["Zr", 0.0564, 0.5356, 0.7753], ["Zr", 0.4973, 0.51, 0.8236], ["O", 0.4095, 0.3976, 0.8746], ["O", 0.4625, 0.8581, 0.6187], ["O", 0.6055, 0.347, 0.8249], ["Zr", 0.2573, 0.2084, 0.6878], ["O", 0.9878, 0.3725, 0.7405], ["O", 0.8067, 0.0012, 0.6732], ["Zr", 0.8349, 0.9111, 0.8839], ["O", 0.8424, 0.3608, 0.8806], ["O", 0.6748, 0.1555, 0.8717], ["Ti", 0.9781, 0.0295, 0.6715], ["O", 0.6344, 0.7103, 0.6022], ["O", 0.4546, 0.446, 0.5046], ["O", 0.4453, 0.4253, 0.7636], ["Zr", 0.4192, 0.0285, 0.5845], ["O", 0.1167, 0.1256, 0.483], ["O", 0.6267, 0.6329, 0.9857], ["O", 0.8353, 0.5508, 0.76], ["O", 0.5659, 0.0686, 0.6391], ["O", 0.1777, 0.1484, 0.8725], ["O", 0.9286, 0.5244, 0.8324], ["Zr", 0.7821, 0.4075, 0.8111], ["Zr", 0.4617, 0.0133, 0.6985], ["Zr", 0.1395, 0.4717, 0.648], ["Zr", 0.0323, 0.279, 0.8555], ["O", 0.1855, 0.9109, 0.7963], ["Zr", 0.748, 0.9535, 0.7416], ["O", 0.3511, 0.6103, 0.8485], ["O", 0.2265, 0.9822, 0.9468], ["O", 0.4872, 0.4488, 0.613], ["Ti", 0.5373, 0.7578, 0.7339], ["O", 0.9669, 0.3911, 0.6468], ["O", 0.919, 0.0493, 0.7469], ["Ti", 0.9997, 0.2069, 0.7563], ["O", 0.3295, 0.066, 0.654], ["O", 0.8651, 0.7982, 0.7314], ["O", 0.9001, 0.252, 0.8069], ["Zr", 0.1302, 0.1667, 0.5718], ["O", 0.42, 0.9212, 0.8189], ["O", 0.815, 0.5266, 0.9509], ["O", 0.6638, 0.8014, 0.776], ["O", 0.7927, 0.7453, 0.5143], ["Zr", 0.1735, 0.7768, 0.9265], ["Zr", 0.6751, 0.8989, 0.6274], ["Zr", 0.313, 0.7674, 0.8099], ["O", 0.4391, 0.2268, 0.5834], ["O", 0.94, 0.1299, 0.8923], ["Zr", 0.237, 0.4896, 0.8821], ["O", 0.6165, 0.6196, 0.479], ["O", 0.0553, 0.8878, 0.6948], ["O", 0.0518, 0.6451, 0.6113], ["O", 0.8744, 0.2909, 0.9751], ["O", 0.0721, 0.4065, 0.9055], ["Zr", 0.8082, 0.0968, 0.5421], ["O", 0.4735, 0.249, 0.6929], ["O", 0.0771, 0.1579, 0.6987], ["O", 0.3836, 0.3706, 0.984], ["O", 0.1952, 0.4575, 0.5814], ["O", 0.7176, 0.341, 0.747], ["O", 0.872, 0.8563, 0.9866], ["O", 0.7702, 0.0314, 0.948], ["O", 0.2459, 0.0311, 0.567], ["Zr", 0.8132, 0.7021, 0.8052], ["O", 0.2751, 0.797, 0.9859], ["Zr", 0.783, 0.218, 0.921], ["O", 0.2483, 0.2759, 0.5217], ["Zr", 0.2977, 0.0736, 0.8122], ["O", 0.8033, 0.4986, 0.5657], ["O", 0.9316, 0.9966, 0.5062], ["Zr", 0.8407, 0.4499, 0.6992], ["O", 0.0331, 0.9045, 0.9061], ["O", 0.3701, 0.8706, 0.4727], ["O", 0.3286, 0.0999, 0.7426], ["O", 0.7063, 0.9673, 0.5685], ["O", 0.0164, 0.0586, 0.615], ["Zr", 0.4792, 0.9051, 0.8902], ["Zr", 0.943, 0.5564, 0.9031], ["O", 0.7141, 0.2215, 0.5869], ["Zr", 0.7965, 0.6752, 0.5758], ["O", 0.2413, 0.3979, 0.7031], ["Zr", 0.3503, 0.5497, 0.7224], ["O", 0.148, 0.4191, 0.8215], ["O", 0.4904, 0.0201, 0.5216], ["O", 0.0101, 0.7156, 0.7916], ["O", 0.2906, 0.6003, 0.6585], ["O", 0.348, 0.6216, 0.5662], ["O", 0.7266, 0.3619, 0.6546], ["O", 0.4014, 0.8524, 0.7305], ["O", 0.8566, 0.7265, 0.876], ["O", 0.078, 0.1579, 0.9693], ["Zr", 0.5111, 0.231, 0.8767], ["O", 0.2591, 0.552, 0.948], ["Zr", 0.4501, 0.6601, 0.6194], ["Zr", 0.0201, 0.886, 0.7666], ["O", 0.4216, 0.0758, 0.892], ["O", 0.0368, 0.5359, 0.5107], ["O", 0.5778, 0.2535, 0.9468], ["O", 0.2258, 0.6289, 0.764]]}, "structure_after_r2scan": {"lattice_angstrom": [[10.88, 0.0, 0.0], [0.0, 10.88, 0.0], [0.0, 0.0, 29.486]], "sites_fractional": [["Si", 0.0096, 0.0305, 0.4601], ["Si", 0.2212, 0.2306, 0.4674], ["Si", 0.9752, 0.4791, 0.4624], ["Si", 0.2597, 0.7771, 0.4596], ["Si", 0.4711, 0.9795, 0.4678], ["Si", 0.7736, 0.2737, 0.4522], ["Si", 0.5149, 0.5173, 0.4596], ["Si", 0.7253, 0.7175, 0.4632], ["Si", 0.1248, 0.3759, 0.4185], ["Si", 0.3716, 0.1274, 0.4212], ["Si", 0.1178, 0.8829, 0.4158], ["Si", 0.3695, 0.6279, 0.4168], ["Si", 0.622, 0.3797, 0.4131], ["Si", 0.881, 0.1324, 0.409], ["Si", 0.6249, 0.8782, 0.4222], ["Si", 0.8718, 0.6229, 0.4161], ["Si", 0.0078, 0.2562, 0.3668], ["Si", 0.2498, 0.0039, 0.3702], ["Si", 0.998, 0.7504, 0.3701], ["Si", 0.2498, 0.4996, 0.3704], ["Si", 0.4963, 0.2478, 0.3706], ["Si", 0.7482, 0.9977, 0.3704], ["Si", 0.5014, 0.7531, 0.3712], ["Si", 0.7506, 0.5008, 0.3676], ["Si", 0.125, 0.125, 0.3228], ["Si", 0.375, 0.375, 0.3228], ["Si", 0.125, 0.625, 0.3228], ["Si", 0.375, 0.875, 0.3228], ["Si", 0.625, 0.125, 0.3228], ["Si", 0.875, 0.375, 0.3228], ["Si", 0.625, 0.625, 0.3228], ["Si", 0.875, 0.875, 0.3228], ["Si", 0.0, 0.0, 0.2767], ["Si", 0.25, 0.25, 0.2767], ["Si", 0.0, 0.5, 0.2767], ["Si", 0.25, 0.75, 0.2767], ["Si", 0.5, 0.0, 0.2767], ["Si", 0.75, 0.25, 0.2767], ["Si", 0.5, 0.5, 0.2767], ["Si", 0.75, 0.75, 0.2767], ["Si", 0.125, 0.375, 0.2306], ["Si", 0.375, 0.125, 0.2306], ["Si", 0.125, 0.875, 0.2306], ["Si", 0.375, 0.625, 0.2306], ["Si", 0.625, 0.375, 0.2306], ["Si", 0.875, 0.125, 0.2306], ["Si", 0.625, 0.875, 0.2306], ["Si", 0.875, 0.625, 0.2306], ["Si", 0.0, 0.25, 0.1845], ["Si", 0.25, 0.0, 0.1845], ["Si", 0.0, 0.75, 0.1845], ["Si", 0.25, 0.5, 0.1845], ["Si", 0.5, 0.25, 0.1845], ["Si", 0.75, 0.0, 0.1845], ["Si", 0.5, 0.75, 0.1845], ["Si", 0.75, 0.5, 0.1845], ["Si", 0.125, 0.125, 0.1384], ["Si", 0.375, 0.375, 0.1384], ["Si", 0.125, 0.625, 0.1384], ["Si", 0.375, 0.875, 0.1384], ["Si", 0.625, 0.125, 0.1384], ["Si", 0.875, 0.375, 0.1384], ["Si", 0.625, 0.625, 0.1384], ["Si", 0.875, 0.875, 0.1384], ["Si", 0.0, 0.9977, 0.0955], ["Si", 0.2516, 0.2439, 0.087], ["Si", 0.0048, 0.4953, 0.0916], ["Si", 0.2517, 0.7464, 0.0912], ["Si", 0.5013, 0.0013, 0.0903], ["Si", 0.7489, 0.2504, 0.0908], ["Si", 0.5027, 0.501, 0.0907], ["Si", 0.7476, 0.7533, 0.0939], ["Si", 0.1276, 0.3779, 0.0401], ["Si", 0.3813, 0.1122, 0.0366], ["Si", 0.1137, 0.8701, 0.0489], ["Si", 0.3841, 0.631, 0.0425], ["Si", 0.6323, 0.3811, 0.042], ["Si", 0.8775, 0.1166, 0.0497], ["Si", 0.6299, 0.8786, 0.0449], ["Si", 0.8679, 0.6201, 0.0513], ["Si", 0.9893, 0.2422, 0.0024], ["Si", 0.2587, 0.9454, 0.9994], ["Si", 0.9706, 0.7547, 0.0057], ["Si", 0.2867, 0.4828, 0.9968], ["Si", 0.4946, 0.2743, 0.9949], ["Si", 0.7834, 0.9735, 0.9999], ["Si", 0.5276, 0.7429, 0.9963], ["Si", 0.735, 0.5376, 0.9969], ["O", 0.8705, 0.3739, 0.475], ["O", 0.9458, 0.2245, 0.5588], ["O", 0.603, 0.0772, 0.7439], ["O", 0.5062, 0.6297, 0.6906], ["O", 0.1187, 0.6404, 0.881], ["Zr", 0.842, 0.3476, 0.5956], ["O", 0.4539, 0.6571, 0.7771], ["O", 0.8528, 0.8048, 0.6191], ["O", 0.1883, 0.2634, 0.6259], ["O", 0.6698, 0.5708, 0.8254], ["O", 0.4996, 0.8225, 0.9499], ["Ti", 0.0906, 0.0629, 0.9179], ["O", 0.1897, 0.7428, 0.5066], ["O", 0.6155, 0.8747, 0.6952], ["Zr", 0.951, 0.7176, 0.6703], ["O", 0.0409, 0.5729, 0.7008], ["Zr", 0.1485, 0.619, 0.5524], ["Zr", 0.5479, 0.2589, 0.7576], ["Zr", 0.3721, 0.3988, 0.559], ["O", 0.6557, 0.8816, 0.8738], ["Zr", 0.569, 0.2678, 0.6303], ["O", 0.7188, 0.1842, 0.4919], ["O", 0.8607, 0.904, 0.8126], ["O", 0.0226, 0.6853, 0.9593], ["O", 0.432, 0.1932, 0.8096], ["O", 0.309, 0.8097, 0.8799], ["O", 0.1279, 0.1702, 0.7901], ["O", 0.8115, 0.6005, 0.6659], ["Zr", 0.0516, 0.5315, 0.7757], ["Zr", 0.4928, 0.5064, 0.8228], ["O", 0.4035, 0.3939, 0.8735], ["O", 0.463, 0.8553, 0.6168], ["O", 0.6003, 0.343, 0.8249], ["Zr", 0.2567, 0.2035, 0.688], ["O", 0.9917, 0.3673, 0.7387], ["O", 0.8066, 0.9981, 0.6724], ["Zr", 0.8314, 0.9127, 0.8836], ["O", 0.8332, 0.3478, 0.8787], ["O", 0.6639, 0.1468, 0.8718], ["Ti", 0.9786, 0.0248, 0.6707], ["O", 0.6331, 0.7054, 0.6001], ["O", 0.4568, 0.4422, 0.5028], ["O", 0.4447, 0.424, 0.7622], ["Zr", 0.4197, 0.0274, 0.5832], ["O", 0.1147, 0.1267, 0.4822], ["O", 0.6252, 0.6335, 0.9824], ["O", 0.8407, 0.5459, 0.7606], ["O", 0.5655, 0.0657, 0.6382], ["O", 0.168, 0.1481, 0.872], ["O", 0.922, 0.5253, 0.8345], ["Zr", 0.777, 0.4052, 0.8126], ["Zr", 0.4597, 0.0085, 0.6979], ["Zr", 0.1377, 0.4653, 0.647], ["Zr", 0.0235, 0.2772, 0.8568], ["O", 0.1836, 0.906, 0.7968], ["Zr", 0.7469, 0.9499, 0.7411], ["O", 0.3447, 0.6034, 0.8465], ["O", 0.223, 0.9814, 0.946], ["O", 0.4895, 0.447, 0.6116], ["Ti", 0.5364, 0.7529, 0.7329], ["O", 0.964, 0.3893, 0.6456], ["O", 0.9173, 0.0466, 0.7464], ["Ti", 0.0004, 0.2028, 0.7561], ["O", 0.33, 0.0641, 0.6529], ["O", 0.8647, 0.7958, 0.7313], ["O", 0.9002, 0.253, 0.8055], ["Zr", 0.1289, 0.166, 0.5709], ["O", 0.4186, 0.9144, 0.8174], ["O", 0.8132, 0.5245, 0.9498], ["O", 0.6627, 0.796, 0.7746], ["O", 0.792, 0.7456, 0.512], ["Zr", 0.1737, 0.7786, 0.9266], ["Zr", 0.6734, 0.8946, 0.6265], ["Zr", 0.3098, 0.7625, 0.8096], ["O", 0.4374, 0.2258, 0.5829], ["O", 0.9303, 0.1218, 0.8916], ["Zr", 0.2325, 0.4866, 0.8826], ["O", 0.6164, 0.6183, 0.4777], ["O", 0.0539, 0.883, 0.6944], ["O", 0.049, 0.6403, 0.6108], ["O", 0.8696, 0.2873, 0.9733], ["O", 0.0636, 0.4072, 0.905], ["Zr", 0.8034, 0.0957, 0.54], ["O", 0.4721, 0.246, 0.6925], ["O", 0.0752, 0.1538, 0.6976], ["O", 0.3816, 0.3695, 0.9823], ["O", 0.1928, 0.4525, 0.5802], ["O", 0.7158, 0.3408, 0.7475], ["O", 0.8721, 0.8562, 0.9851], ["O", 0.7623, 0.0266, 0.9476], ["O", 0.246, 0.0323, 0.5659], ["Zr", 0.8124, 0.6992, 0.8053], ["O", 0.2785, 0.7979, 0.9842], ["Zr", 0.7726, 0.2122, 0.922], ["O", 0.2483, 0.2763, 0.5204], ["Zr", 0.2972, 0.0687, 0.8132], ["O", 0.8037, 0.4976, 0.5648], ["O", 0.9298, 0.9972, 0.5052], ["Zr", 0.8404, 0.4456, 0.6996], ["O", 0.0318, 0.9021, 0.9045], ["O", 0.3715, 0.8683, 0.4735], ["O", 0.3278, 0.0918, 0.7415], ["O", 0.7068, 0.9639, 0.5681], ["O", 0.0211, 0.0522, 0.6146], ["Zr", 0.4787, 0.9038, 0.8891], ["Zr", 0.9433, 0.5653, 0.9045], ["O", 0.7087, 0.2213, 0.5849], ["Zr", 0.7953, 0.6746, 0.5731], ["O", 0.2427, 0.3937, 0.7014], ["Zr", 0.3474, 0.5476, 0.7211], ["O", 0.1391, 0.4153, 0.8218], ["O", 0.492, 0.021, 0.5204], ["O", 0.0079, 0.7132, 0.7915], ["O", 0.2892, 0.5953, 0.6569], ["O", 0.3492, 0.6127, 0.5649], ["O", 0.7258, 0.3567, 0.6543], ["O", 0.4, 0.8466, 0.728], ["O", 0.8543, 0.7273, 0.8759], ["O", 0.0737, 0.1591, 0.9677], ["Zr", 0.5036, 0.2276, 0.8756], ["O", 0.2546, 0.5472, 0.9478], ["Zr", 0.4509, 0.6532, 0.618], ["Zr", 0.0182, 0.8836, 0.7665], ["O", 0.4051, 0.0726, 0.8846], ["O", 0.0331, 0.5349, 0.5095], ["O", 0.5701, 0.2484, 0.946], ["O", 0.2215, 0.6233, 0.7633]]}, "definitions": "The barrier for holes is the channel's valence edge less the insulator's, and that for electrons is the insulator's conduction edge less the channel's. By our own rule, the glass's valence edge passes over one filled level for every 20 anions, which in oxides usually puts it 0.2 to 0.7 eV under the highest, and with nitrogen can put it further. Its conduction edge passes over up to as many empty levels that are spread over fewer than ten atoms.", "run_times": ["r²SCAN and HSE06 on the channel's crystal in our DFT code (8 atoms): 26 s on 16 vCPUs (Intel Xeon).", "melt, quench and vibrations of the glass with PET-MAD, 6 runs (99 atoms): 1,673 to 2,534 s each on 4 vCPUs (AMD EPYC, Intel Xeon).", "r²SCAN relaxation of the glass in our DFT code, 6 runs (99 atoms): 88 to 442 s each on 16 vCPUs (AMD EPYC, Intel Xeon).", "levels of the glass in our DFT code, once with HSE06 and twice with dielectric-dependent PBE0, 6 runs (99 atoms): 208 to 513 s each on 16 vCPUs (AMD EPYC, Intel Xeon).", "melt and quench of the insulator on the channel with PET-MAD, 10 runs (215 atoms): 408 to 1,411 s each on 16 vCPUs (AMD EPYC, Intel Xeon).", "r²SCAN relaxation of the stack in our DFT code, 10 runs (215 atoms): 114 to 451 s each on 16 vCPUs (AMD EPYC, Intel Xeon)."]}